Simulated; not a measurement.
{"formula": "SrRhAl5", "space_group": "P4/mmm", "property": "orbital make-up of the electronic states", "method": {"name": "r²SCAN, with Löwdin's projections of the states", "program": "our DFT code", "known_error": "In our tests on 61 crystals, our DFT code and VASP agreed within 0.05 eV on a centre and 1 point on a share nine times in ten, but another choice of orbitals often changes a share by 10 to 60% of itself, and typically moves a centre by 0.1 eV, or by 0.3 for an early metal's d and 0.7 for a metal's p."}, "notes": ["Our DFT code projects the states on free atoms' orbitals, made orthogonal by Löwdin's method, and our own script averages over energy, so counts and shares are approximate.", "A shell's centre is the mean energy of the middle 80% of its filled states, over all its element's atoms, and its marks are the means around their 10% and 90% points. Its count includes its share of the bonds, so a formally empty shell has one too.", "Energies are from the Fermi level, and states are counted down to −12 eV, or −17 for Al 3p. A shell may have gaps between its marks, so its centre is a mean and needn't be a level. Weight in a distant band can pull a mark far out, and the centre too.", "Densities of states are of both spins, and are converged to about 5%, except beside narrow peaks and in dips. Those at the Fermi level are averaged over about 0.1 eV, so beside a steep edge they take in its tail.", "The rest of the states lies in shells that aren't named, such as most elements' outer s, or in no orbital, as between the atoms. Most metals' empty p shells aren't projected on, so their neighbours' counts and shares take in part of that weight.", "The empty d shell of Sr is projected on for the shares, and not for the counts.", "The d shell of Sr is wide enough to take in part of the neighbours' states, so its weight at the Fermi level can be too high."], "values": {"filled_shells": {"Rh 4d": {"electrons_per_atom": 8.5, "centre_eV": -3.21, "lower_mark_eV": -4.9, "upper_mark_eV": -1.6}, "Al 3p": {"electrons_per_atom": 2.1, "centre_eV": -2.82, "lower_mark_eV": -6.6, "upper_mark_eV": -0.6}}, "states_at_the_fermi_level_per_eV_per_atom": 0.29, "mean_states_per_eV_per_atom_in_ranges_from_the_fermi_level": {"−1.5 to 0 eV": 0.49, "−0.3 to 0 eV": 0.32, "0 to 0.3 eV": 0.27, "0 to 1.5 eV": 0.3}, "shares_at_the_fermi_level_percent": {"Al 3p": 58, "Sr 4d": 19, "Rh 4d": 12, "the rest": 11}, "states_at_the_fermi_level_per_eV_per_atom_of_its_element": {"Sr 4d": 0.38, "Rh 4d": 0.24, "Al 3p": 0.23}}, "structure": {"cell": {"a": 4.365, "c": 7.083}, "sites": [["Sr", "1a", 0, 0, 0], ["Rh", "1b", 0, 0, 0.5], ["Al", "1c", 0.5, 0.5, 0], ["Al", "4i", 0, 0.5, 0.3123]], "relaxed_in": "r²SCAN", "starting_structure": "a calculated one from the Alexandria database"}, "ground_state": {"method": "r²SCAN", "program": "our DFT code", "energy_above_hull_meV_per_atom": 172, "magnetic_order": "none"}, "notes_on_the_results": {"notes": ["Within 1.5 eV of the Fermi level the density of states, per eV and atom and averaged over about 0.1 eV, is highest (0.67) at −1.45 eV. It stays above half of that from −2.08 to −0.23 eV, which reaches beyond those 1.5 eV. Within 1.5 eV of the Fermi level it is lowest (0.23) at +0.60 eV."]}, "run_times": {"this_property": ["Our DFT code, r²SCAN single point with density of states, 2 runs (7 atoms, 320 k-points, 2,250-point k-mesh for the density of states): 33 s each on 4 vCPUs (Intel Xeon).", "Of these, the runs added for the analysis of the shells (methods run: r²SCAN) used 2.2 vCPU-minutes.", "Of these, the runs added for the analysis of the Fermi level (methods run: r²SCAN) used 2.2 vCPU-minutes.", "A calculation may also rest on runs that weren't added for it."]}}